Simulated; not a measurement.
{"property": "capture of carriers at a defect's level", "host": "bixbyite In₂O₃", "formula": "In2O3", "space_group": "Ia-3", "defect": "Cr on a site of In", "symbol": "Cr_In", "level": "(+1/0)", "lies_on": "site 2 of In's 2 kinds (6 O at a mean 2.19 Å in the crystal)", "method": "Every value is calculated by DFT, and not measured, in our plane-wave PAW DFT code. Each is under its method's name: the screened hybrid HSE06; DD-r²SCAN, which is r²SCAN with a share of 1/ε∞ = 0.232 of unscreened exact exchange; the middle-range hybrid HISS; or plain r²SCAN, whose gap is too narrow. The cell has 160 sites, on r²SCAN's lattice, with one mean-value k-point and smooth cutoffs centred on 510 eV (HSE06 and HISS) and 540 eV (DD-r²SCAN and r²SCAN). Each charge's start came from a search of many sites, shapes and spins in r²SCAN and HSE06. HSE06 relaxed those starts. To find two states that a downhill path joins, one charge's structure is then given the other charge and relaxed. Each method relaxed both states at those spins, and followed each along the line through the minima, with closed shells kept unpolarised. Lower electronic states were searched for at both minima's structures, and not at the other points. The points take a looser SCF tolerance than the default, which moved a test's energy by under 0.2 meV. Where the carrier leaves its orbital on the defect, the difference of the two curves is extended as a straight line. Levels have Kumagai and Oba's correction (Phys. Rev. B 89, 195205), and count from that method's own band edges. The ions beyond the cell are added, as a second vibration that a point charge displaces, to the relaxation energies, Huang–Rhys factors, light, barriers and cross-sections. Cross-sections follow Alkauskas, Yan and Van de Walle (Phys. Rev. B 90, 075202), on each method's anharmonic curves. All take HSE06's electron–phonon coupling with the bands within 26 meV of the edge, uncorrected for the cell's charge, and a point charge's Sommerfeld factor at HSE06's harmonic mean mass. That analysis is by our own code. There is no spin–orbit coupling, dispersion term, vibrational entropy or narrowing of the gap by vibrations.", "lab_check": {"result": "This kind missed most of the marks that were set before it was compared with measurements. Only its levels passed. The figures are HSE06's, mostly for Si, Ge and GaN, and no gate oxide or silicon nitride was checked.", "levels": "Passed in HSE06 and DD-r²SCAN, and missed in the other two. 55 of 57 were found, and missed by 0.13 eV on average (10% of the gap), and by up to 0.67. DD-r²SCAN's missed by 0.13, HISS's by 0.18 and r²SCAN's by 0.28. Differences within a host missed by 0.14 eV, which is 90% of their mean size, though those over 0.2 eV had the right sign in 93% of pairs. The only three in oxides (Ga₂O₃ and ZnO) were all about 0.4 eV too shallow (34 to 71% of their depth). HSE06's gaps of GaN and AlN are 8% too narrow, and the other hybrids' 5 to 16% too wide. Oxides' gaps may be further off.", "relaxation_energies": "Missed. 20 were too large by 0.17 eV on average (53% of the measured mean), as an offset and not a factor, and the other hybrids' were larger still. In GaN about 0.07 eV of that comes from how the measured ones are defined. Changes within a host were good to 28%, and those over 0.1 eV had the right sign in 96% of pairs. Ten phonon energies were 37% too low, largely as they leave out the ions beyond the cell.", "light": "Missed. All 16 energies were too low, by 0.45 eV on average (17%; DD-r²SCAN's missed by 12% and HISS's by 11%) and by up to 1.3 in ZnO, though changes over 0.2 eV within a host all had the right sign. Ten widths in GaN were within 11% on average, but their order was unreliable.", "cross_sections": "Missed badly. 30 of 44 got a value. The 16 that release under three times their relaxation energy were off by a median factor of 10, and by up to 10⁵. The other 14 were off by a median factor of about 6,000, and by up to 10¹⁰ or more, nearly all too low, as were all 7 at attractive centres.", "barriers": "Missed. The cross-sections' own had a value for only 11, which missed by 0.02 eV on average, or as much as their size. Of the 16 classical barriers on the curves, 8 were under 0.1 eV, and the rest were 0.12 to 2.3 eV. So a high barrier or a small cross-section here doesn't show that the real capture is slow."}, "known_error": "A random sample, of 69 levels of 25 defects, was repeated in HSE06 in a cell about twice as large, at one k-point. In gaps over 2 eV the levels moved by 0.3% of the gap on average, the relaxation energies by 1.5% of their mean and the barriers by 5% of theirs. In narrower gaps those were 1.3%, 7% and 27%, the last mostly in a few cases. Cross-sections typically moved under twofold, but at worst by over 10⁵ (in Ge). By the later, fuller set of those repeats, about one in nine distances between the minima, and one in seven Huang–Rhys factors, moved by 10% or more. Searching 26 crossings in all coordinates changed their barriers by about 20% of their mean, and lowered 5 by over 0.1 eV. In a small cell, VASP's HSE06 repeated 172 sums of the two relaxation energies to 0.3% of their mean in the wider gaps, and to 0.5% in the narrower. In one more it ended in another electronic state, and was 55% higher. A barrier that rests on an extended curve is rough. Searching 47 defects again, with three times the random moves, found a state that was over 0.1 eV lower at 5 of their 154 stable charges (3%), all in oxides.", "definitions": "Q is the mass-weighted distance along the straight line from the higher charge's minimum (x = 0) to the lower's (x = 1). A charge's relaxation energy is its energy at the other's structure above its own minimum. Its phonon energy is from the cell's curvature along Q about that minimum, and its Huang–Rhys factor counts the phonons in its relaxation. A barrier on the curves is the least classical energy at which the two states meet, with the carrier at its band's edge. Tunnelling or a crossing off the line can make a real activation energy far lower, and a repulsive centre's field adds to it. Marcus's is (released − λ)²/4λ, for the mean relaxation energy λ, where the two are within twofold. A capture is inverted if it releases more than the final charge's relaxation energy. Light's energies are vertical ones, between the level and that band's edge. They're given where they lie in the gap and both charges keep the carrier on the defect, and don't show that it glows. A width is at half height, for a Gaussian. It takes one vibration along the line for all those in the cell, and so is narrower than they would give wherever soft and stiff ones both take part. A cross-section is for direct capture by many phonons alone, into one final structure, and is the coefficient over √(3kT/m), with the density-of-states mass. It leaves out capture through excited or hydrogen-like states, other vibrations, Auger capture and light, so a real one can be far larger. The carrier is taken to be in its band, though many oxides trap holes by themselves. A host's atom between the sites, with an empty site beside it, has sometimes just swung aside by about 1 Å, with its bonds whole. A small v is a vacancy.", "notes_with_values_in_HSE06_unless_they_name_another_method": ["In this host HSE06 traps a hole with no defect, about 0.12 eV from its band's edge. So a defect binds one only by as much as its level is deeper than that.", "Some of these results are doubtful; see the notes after them."], "band_gap_eV": {"HSE06": 2.6, "DD-r²SCAN": 3.52, "HISS": 3.55, "r²SCAN": 1.67}, "level_above_valence_band_eV": {"HSE06": 1.52, "DD-r²SCAN": 1.69, "HISS": 1.56, "r²SCAN": 1.23}, "distance_between_the_minima_u½Å": {"HSE06": 1.9, "DD-r²SCAN": 1.92, "HISS": 1.98, "r²SCAN": 1.78}, "longest_move_of_an_atom_Å": {"HSE06": 0.19, "DD-r²SCAN": 0.19, "HISS": 0.2, "r²SCAN": 0.17}, "part_of_each_relaxation_energy_from_ions_beyond_the_cell_eV": 0.22, "states": [{"charge": 1, "net_spin_μB": 2, "structure_in_HSE06": "One Cr lies on a 6-fold site of In, with 6 O at 1.90 to 2.12 Å.", "relaxation_energy_eV": {"HSE06": 1.01, "DD-r²SCAN": 1.05, "HISS": 1.14, "r²SCAN": 0.84}, "phonon_energy_meV": {"HSE06": 46, "DD-r²SCAN": 47, "HISS": 48, "r²SCAN": 43}, "Huang_Rhys_factor": {"HSE06": 20.0, "DD-r²SCAN": 21.0, "HISS": 22.0, "r²SCAN": 17.0}}, {"charge": 0, "net_spin_μB": 3, "structure_in_HSE06": "One Cr lies on a 6-fold site of In, with 6 O at 2.03 to 2.08 Å.", "relaxation_is_a_rough_one_from_an_extended_curve_in": "r²SCAN", "relaxation_energy_eV": {"HSE06": 1.12, "DD-r²SCAN": 1.18, "HISS": 1.28, "r²SCAN": 0.85}, "phonon_energy_meV": {"HSE06": 44, "DD-r²SCAN": 45, "HISS": 45, "r²SCAN": 42}, "Huang_Rhys_factor": {"HSE06": 24.0, "DD-r²SCAN": 25.0, "HISS": 27.0, "r²SCAN": 18.0}}], "electron_capture": {"reaction": "Cr_In(+1) + e⁻ → Cr_In(0)", "centre": "attractive", "energy_released_eV": {"HSE06": 1.09, "DD-r²SCAN": 1.83, "HISS": 1.98, "r²SCAN": 0.44}, "barrier_on_the_curves_eV": {"HSE06": 0.0, "DD-r²SCAN": 0.08, "HISS": 0.09, "r²SCAN": 0.05}, "Marcus's_barrier_eV": {"HSE06": 0.0, "DD-r²SCAN": 0.11, "HISS": 0.12, "r²SCAN": 0.05}, "emitted_light_eV": {"DD-r²SCAN": 0.65, "HISS": 0.7}, "absorbed_light_that_frees_the_carrier_eV": {"HSE06": 2.09, "DD-r²SCAN": 2.88, "HISS": 3.12, "r²SCAN": 1.28}, "doubts_on_the_cross_section": "The coupling along the line is very weak, as it is where symmetry forbids it, so other vibrations, or a band just past the edge, may carry the capture. An attractive centre often captures much faster through its hydrogen-like states.", "direct_multiphonon_cross_section_at_300_K_cm²": {"HSE06": 3.8e-17, "DD-r²SCAN": 5.5e-18, "HISS": 4.9e-18, "r²SCAN": 5.3e-18}, "its_range_among_the_hybrids_in_decades": 0.9, "in_HSE06": {"coupling_eV_per_u½Å": 0.0011, "coupling_taken_at": "Cr_In(0)", "Sommerfeld_factor_at_300_K": 7.3, "coefficient_at_300_K_cm³_per_s": 9.5e-10, "cross_section_cm²": {"150 K": 8.5e-17, "450 K": 2.2e-17}, "its_activation_energy_near_300_K_eV": -0.03}}, "hole_capture": {"reaction": "Cr_In(0) + h⁺ → Cr_In(+1)", "centre": "neutral", "energy_released_eV": {"HSE06": 1.52, "DD-r²SCAN": 1.69, "HISS": 1.56, "r²SCAN": 1.23}, "barrier_rests_on_an_extended_curve_in": "r²SCAN", "barrier_on_the_curves_eV": {"HSE06": 0.08, "HISS": 0.05, "r²SCAN": 0.05}, "Marcus's_barrier_eV": {"HSE06": 0.05, "DD-r²SCAN": 0.07, "HISS": 0.03, "r²SCAN": 0.04}, "emitted_light_eV": {"HSE06": 0.51, "DD-r²SCAN": 0.64, "HISS": 0.43, "r²SCAN": 0.39}, "its_width_at_0_K_eV": {"DD-r²SCAN": 0.5}, "absorbed_light_that_frees_the_carrier_eV": {"DD-r²SCAN": 2.87, "HISS": 2.85}, "direct_multiphonon_cross_section_at_300_K_cm²": {"HSE06": 4.3e-16, "DD-r²SCAN": 1.6e-16, "HISS": 8.9e-16, "r²SCAN": 7.5e-16}, "its_range_among_the_hybrids_in_decades": 0.7, "in_HSE06": {"coupling_eV_per_u½Å": 0.01, "coupling_taken_at": "Cr_In(+1)", "Sommerfeld_factor_at_300_K": 1.0, "coefficient_at_300_K_cm³_per_s": 2.2e-09, "cross_section_cm²": {"150 K": 4e-16, "450 K": 5e-16}, "its_activation_energy_near_300_K_eV": 0.01}}, "agreement_between_methods": {"the_level_lies": {"in the gap's upper half": "HSE06 and r²SCAN", "in the gap's lower half": "DD-r²SCAN and HISS"}, "the_lower_barrier_on_the_curves_is": {"the electron's": "HSE06", "neither, within 0.05 eV or both too high": "DD-r²SCAN, HISS and r²SCAN"}, "the_electron's_capture_is": {"not inverted": "HSE06 and r²SCAN", "inverted": "DD-r²SCAN and HISS"}, "the_hole's_capture_is": {"inverted": "HSE06, DD-r²SCAN, HISS and r²SCAN"}, "range_of_λ_among_the_hybrids_as_percent_of_its_mean": 13}, "atoms_in_HSE06": {"orbital_that_takes_the_carrier": "By Löwdin's projections at x = 0.5 and one k-point, which can make like atoms differ, it has 69% on Cr1 (mostly d), 8% on O3 (mostly p) and 8% on O4 (mostly p), and 1% on the half of the atoms that is furthest from the defect.", "bonds_and_near_distances_that_change_most_Å_from_+1_to_0": ["O4–Cr1 1.912 → 2.082", "Cr1–O3 1.912 → 2.082", "O1–Cr1 1.899 → 2.031", "O2–Cr1 1.900 → 2.031", "O4–In2 2.259 → 2.137", "In1–O3 2.259 → 2.137"], "columns": "atom | place at x = 0, in Å from the defect's middle | move to x = 1, in Å | moments at x = 0 and 1, in μB | Bader charges likewise", "nearest_atoms": ["Cr1 | 0.00 0.00 0.00 | 0.07 0.00 0.00 | 1.99 2.83 | 2.13 1.92", "O1 | -1.36 -0.87 -0.99 | -0.05 -0.05 -0.06 | 0.01 0.02 | -1.25 -1.30", "O2 | -1.36 0.87 0.99 | -0.05 0.05 0.06 | 0.01 0.02 | -1.25 -1.30", "O3 | 0.63 1.19 -1.36 | 0.06 0.12 -0.14 | -0.02 0.01 | -1.24 -1.31", "O4 | 0.63 -1.19 1.36 | 0.06 -0.12 0.14 | -0.02 0.01 | -1.24 -1.30", "O5 | 1.21 -1.32 -1.13 | 0.02 0.03 0.02 | -0.01 0.00 | -1.27 -1.30", "O6 | 1.21 1.32 1.13 | 0.02 -0.03 -0.02 | -0.01 0.00 | -1.27 -1.30", "In1 | -0.34 2.87 -2.51 | 0.01 0.01 -0.01 | 0.00 0.01 | 1.97 1.97", "In2 | -0.34 -2.87 2.51 | 0.01 -0.01 0.01 | 0.00 0.01 | 1.97 1.97"]}, "curves_in_HSE06": {"columns": "x | Q in u½Å | the cell's energy in eV above its own minimum, of Cr_In(+1) | of Cr_In(0). Brackets mark a point that the curve leaves out, as one charge's electrons are changing their state there or before it, and a dash one that wasn't obtained.", "points": ["-1.47 | -2.81 | 2.633 | –", "-1.13 | -2.14 | 1.429 | –", "-0.77 | -1.47 | 0.626 | –", "-0.40 | -0.77 | 0.160 | (1.664)", "0.00 | 0.00 | 0.000 | 0.894", "0.25 | 0.48 | 0.055 | 0.493", "0.50 | 0.95 | 0.211 | 0.215", "0.75 | 1.43 | 0.457 | 0.053", "1.00 | 1.90 | 0.785 | 0.000", "1.41 | 2.68 | 1.468 | 0.132", "1.87 | 3.56 | (2.141) | 0.589", "2.36 | 4.49 | – | 1.391", "2.88 | 5.47 | – | 2.593"]}, "host_crystal": {"primitive_cell_Å": ["5.0785 5.0785 5.0785", "5.0785 -5.0785 -5.0785", "-5.0785 5.0785 -5.0785"], "supercell_matrix": [[-1, 1, 0], [-1, -1, -2], [-1, -2, -1]], "nearest_image_Å": 14.4, "means_over_directions_in_r²SCAN": {"optical_permittivity": 4.31, "static_permittivity": 10.5, "mean_longitudinal_optical_phonon_meV": 70}, "masses_of_one_band_and_valley_in_HSE06": {"electron": {"density_of_states": 0.22, "harmonic_mean": 0.22}, "hole": {"density_of_states": 5.0, "harmonic_mean": 4.4}}}, "notes_on_the_results": {"notes_with_values_in_HSE06_unless_they_name_another_method": ["This Cr_In(0) lies 0.32 eV above the lowest that was found at that charge, which lies on site 1 of In's 2 kinds (6 O at a mean 2.18 Å in the crystal). The level between the two charges' lowest states, which needs a change of site, is at 1.20 eV from the valence band's edge."]}, "run_times": ["HSE06 relaxation and search for lower electronic states in our DFT code, 4 runs (160 atoms): 28 to 52 s each on one H100.", "HSE06 in our DFT code: both charges' relaxations, the points of both curves, and the searches for lower electronic states (160 atoms): 252 s on one H100.", "HSE06 relaxation of the perfect supercell, and band edges in the primitive cell, in our DFT code (160 atoms): 18 s on one H200.", "HSE06 electron–phonon couplings with the band edges in our DFT code (160 atoms): 355 s on one H100.", "DD-r²SCAN in our DFT code: both charges' relaxations, the points of both curves, and the searches for lower electronic states (160 atoms): 320 s on one H100.", "DD-r²SCAN relaxation of the perfect supercell, and band edges in the primitive cell, in our DFT code (160 atoms): 17 s on one H100.", "HISS in our DFT code: both charges' relaxations, the points of both curves, and the searches for lower electronic states (160 atoms): 299 s on one H100.", "HISS relaxation of the perfect supercell, and band edges in the primitive cell, in our DFT code (160 atoms): 38 s on one H200.", "r²SCAN in our DFT code: both charges' relaxations, the points of both curves, and the searches for lower electronic states (160 atoms): 1,727 s on 32 vCPUs (Intel Xeon).", "r²SCAN relaxation of the perfect supercell, and band edges in the primitive cell, in our DFT code (160 atoms): 28 s on 32 vCPUs (AMD EPYC)."]}